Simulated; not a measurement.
{"series": "The residual resistivity of silicides with Pt on sites of the other element, about 12 for each 100 of all the crystal's sites", "what_changes": "the host", "about": "These values are gathered from the members' own records, and the series may have further members that aren't given here. A pair of members is compared in the methods that have both. The methods disagree on it if two put it in opposite orders, each by more than any stated margin, and it's otherwise too close to tell if one is within that margin. Signs are counted likewise. A percentage is null where the mean size is within the margin. Agreement between methods doesn't show that they're right.", "quantities": [{"quantity": "the residual resistivity, in µΩ·cm", "methods_and_checks": ["The Kubo–Greenwood formula on plane-wave DFT in VASP, with our own extrapolation from an added scattering rate η to none, in three random supercells of about 200 sites, with their atoms at rest after relaxations by a learned potential and then PBEsol. The cells' scatter leaves a value unsure by several per cent or more, in all the methods alike, so close members' order is unsure. We didn't calculate whether a crystal would hold so much disorder. We compared about 680 of our results with about 3 defects for each 100 sites, in PBEsol, with the dilute limit by another method and program, which they needn't match exactly. In hosts with ample carriers, about 530 defects with no spin gave a median of 0.99 times that limit, with four fifths between 0.78 and 1.22 times, and all between 0.3 and 2.5. Another 70 weak scatterers, whose limit is under 5 µΩ·cm, gave 0.8 to 2.3 times, and 34 that were run with spin 0.2 to 1.9. In semimetals and other hosts with few carriers, 46 gave 0.1 to 3.3 times. That leaves out the cases that we call unresolved and ten whose guests lay in another place, and no larger amount was compared. The functionals share these errors, so their spread is no bound on them. This method narrowly passed its lab check on crystals. r²SCAN (or PBEsol, for three with moments) was off by a factor of 1.32 on average, where our limit for passing is 1.35, against the measured residual resistivities of 21 crystals with 2 to 26% of vacancies or solutes. It gave 0.6 to 1.3 times the measured value, but 3.5 times for one nitride whose perfect crystal is unstable. It put in the right order all ten pairs that differ only in amount, and whose measured values differ by over 20%. None had interstitials or exchanged atoms, and none was of NiAl, TiN, Ru, Mo, Rh or Ir."], "members": [{"member": "CoSi2 (fluorite), with 12.1 for each 100 of all its sites, which is 36% of its Co sites", "note": "In r²SCAN, PBEsol and LDA a higher range of η moves the value by over 20%.", "r²SCAN": 12.7, "PBEsol": 13.3, "LDA": 13.2}, {"member": "NiSi (MnP type), with 12.0 for each 100 of all its sites, which is 24% of its Ni sites", "r²SCAN": 22.7, "PBEsol": 21.9, "LDA": 22.2}, {"member": "NiSi2 (fluorite), with 12.1 for each 100 of all its sites, which is 36% of its Ni sites", "r²SCAN": 44.3, "PBEsol": 37.4, "LDA": 34.6}, {"member": "TiSi2 (C54), with 11.9 for each 100 of all its sites, which is 36% of its Ti sites", "note": "In the relaxation up to 13 of a cell's atoms on sites moved by over 0.6 Å, so many of its defects may have changed their form, and the name says only how they began. A cell changed its shape by 3%, which a film's surroundings might not allow.", "r²SCAN": 223.0, "PBEsol": 217.0, "LDA": 218.0}], "agreement": {"margin": 2.0, "all methods": {"on_each_member's_sign": {"agree": 4, "disagree": 0}, "on_each_pair's_order": {"agree": 6, "disagree": 0}}, "PBEsol against r²SCAN": {"on_each_member's_sign": {"agree": 4, "disagree": 0}, "on_each_pair's_order": {"agree": 6, "disagree": 0}, "mean_difference": -3.27, "mean_absolute_difference_as_percent_of_the_mean_size": 4.7, "mean_absolute_difference_in_changes_between_members_as_percent_of_their_mean_size": 4.2}, "LDA against r²SCAN": {"on_each_member's_sign": {"agree": 4, "disagree": 0}, "on_each_pair's_order": {"agree": 6, "disagree": 0}, "mean_difference": -3.67, "mean_absolute_difference_as_percent_of_the_mean_size": 5.2, "mean_absolute_difference_in_changes_between_members_as_percent_of_their_mean_size": 5.4}}}]}